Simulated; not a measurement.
{"material": "amorphous Ti₃₅Zr₃₃Si₃₂ oxide", "family": "amorphous high-κ oxides", "design": {"base": "Zr", "second": "Ti", "second_percent": 35, "third": "Si", "third_percent": 32, "fourth": null, "fourth_percent": 0, "nitrogen": 0}, "nominal_atomic_percent": {"O": 66.67, "Si": 10.67, "Ti": 11.67, "Zr": 11.0}, "method": "One cell of this glass, which learned potentials quenched from the melt and DFT then relaxed. One cell's values scatter about the glass's. Springs kept the hot anions from pairing. So fast a quench leaves more disorder than a real glass has, and the composition may really crystallise or unmix. VASP then calculated the cells in r²SCAN+rVV10 at one k-point, without spin. A cell counts as relaxed if no force is over 0.15 eV/Å. A learned potential proposes how the ions follow a strain or a field, and directions in which it slides are pinned. That can leave one cell's modulus a fifth too high. The moduli are Voigt's averages, an upper bound. Neighbours are counted within 1.32 times the cation's usual distance to its three nearest anions, and their means are over the cations. The mean bond length averages each kind of bond's median. The formation energy is from the elements' crystals and molecules, whose runs had their own cutoff and k-meshes, with no correction. The electrons' responses are plain r²SCAN's. The spectrum is of independent electrons on a finer mesh, with the empty bands raised by HSE06's shift. Tauc's line is fitted where α is 30,000 to 200,000 per cm, and no gap is given where it ends well below the cells' lowest transitions. The index is at 633 nm, from ε∞ in a finite field, with that spectrum's dispersion.", "check_against_measurements": {"summary": "Against measurements on dense films and bulk glasses of oxides and oxynitrides, this method's mean error, and its root-mean-square error in a change, were: density 1% low and 5% (45 cases); Young's modulus 18% low and 21% (29 cases); index 1% high and 3% (34 cases); dielectric constant κ 3% low and 37% (76 cases); Tauc gap 13% low and 23% (31 cases, and 1 with no value). Over amorphous materials of all sorts, they were 1% high and 2% for 50 bond lengths, and 1% high and 13% for 53 coordination numbers. No formation energy or thermal conductivity was compared.", "properties": {"density": {"bar": "met", "least_change_taken_as_resolved": "12%"}, "Young's modulus": {"bar": "missed, with an error in a change of 21% (23% among films), against a bar of 11% and 64% for predicting no change", "least_change_taken_as_resolved": "26%"}, "refractive index": {"bar": "missed, with an error in a change of 4.1% among films, against a bar of 3.5% and 19% for predicting no change", "least_change_taken_as_resolved": "7%"}, "dielectric constant κ": {"bar": "missed, with an error in a change of 37% (45% among films), against a bar of 15% and 90% for predicting no change", "least_change_taken_as_resolved": "57%"}, "Tauc gap": {"bar": "missed, with an error in a change of 23%, against a bar of 9% and 39% for predicting no change", "least_change_taken_as_resolved": "26%"}, "mean bond length": {"bar": "missed, with an error in a change of 2.7% among films, against a bar of 2% and 22% for predicting no change", "least_change_taken_as_resolved": "4%"}, "mean coordination number": {"bar": "missed, with an error in a change of 13% (15% among films), against a bar of 10% and 69% for predicting no change", "least_change_taken_as_resolved": "17%"}}}, "known_limit": "In the comparison with measurements, five of nine films with much La or Zr had a calculated κ of 1.6 to 1.8 times the measured one, though two of LaLuO₃ had a third too little. So a rise in κ that comes from adding either may not be real.", "atoms_in_the_cell": {"O": 68, "Si": 11, "Ti": 12, "Zr": 11}, "density_g_per_cm3": 3.639, "mean_coordination": 5.176, "mean_bond_length_angstrom": 1.926, "formation_energy_ev_per_atom": -3.275, "static_dielectric_constant": 12.501, "refractive_index": 1.951, "tauc_gap_ev": 4.666, "electronic_dielectric_constant": 3.669, "hse06_gap_between_levels_at_gamma_ev": 4.53, "failures": ["It gave no elastic constants. They came out unstable, which this method's noise can cause."], "structure_from_the_learned_potential": {"cubic_cell_side_angstrom": 11.056, "positions_angstrom": {"O": [[7.831, 10.853, 10.711], [4.732, 0.986, 3.584], [2.528, 6.833, 6.861], [5.308, 2.248, 0.258], [0.686, 7.728, 9.072], [6.969, 8.362, 10.259], [9.714, 4.387, 9.434], [0.875, 3.249, 0.993], [2.999, 0.565, 0.076], [7.159, 5.774, 10.915], [2.743, 9.249, 4.369], [5.655, 9.869, 5.077], [7.325, 4.228, 7.337], [1.608, 3.162, 9.774], [4.982, 8.423, 3.127], [2.645, 6.356, 4.491], [5.085, 7.104, 0.431], [6.252, 6.102, 3.779], [8.643, 10.29, 5.896], [3.204, 2.22, 1.895], [2.944, 10.332, 8.695], [7.41, 7.785, 5.217], [3.289, 4.561, 0.156], [4.691, 3.22, 6.364], [10.998, 10.244, 8.165], [5.49, 5.286, 8.98], [9.123, 5.762, 5.55], [9.803, 3.301, 3.593], [2.228, 1.69, 7.828], [10.067, 9.458, 10.712], [7.664, 1.483, 3.807], [4.268, 2.907, 9.086], [0.765, 0.478, 5.924], [1.312, 5.054, 2.601], [3.905, 6.022, 2.388], [2.016, 7.575, 2.137], [7.352, 9.881, 3.212], [6.964, 3.411, 9.845], [0.936, 1.313, 2.76], [2.561, 4.369, 7.722], [7.029, 6.843, 7.674], [9.212, 0.127, 2.089], [8.89, 1.98, 0.036], [0.873, 5.532, 10.643], [9.916, 1.639, 8.417], [8.407, 9.611, 8.46], [2.952, 8.904, 10.672], [7.339, 7.623, 1.794], [10.97, 5.763, 7.369], [5.823, 4.379, 1.763], [5.11, 10.384, 10.31], [9.309, 6.885, 9.397], [4.48, 7.666, 8.478], [6.12, 9.834, 7.545], [0.196, 0.866, 11.024], [6.184, 1.205, 6.352], [7.309, 3.677, 4.725], [9.565, 7.967, 7.003], [5.07, 5.936, 6.409], [0.224, 7.368, 5.184], [1.83, 3.658, 4.956], [6.598, 0.815, 1.588], [6.619, 1.068, 9.005], [3.86, 0.077, 6.201], [4.55, 4.149, 4.078], [1.916, 9.202, 6.802], [9.258, 2.076, 5.819], [3.94, 10.272, 1.97]], "Si": [[2.349, 6.203, 2.903], [1.738, 4.27, 0.001], [8.631, 2.679, 4.496], [5.458, 10.776, 6.397], [5.403, 6.505, 7.908], [7.702, 0.286, 2.667], [3.506, 10.388, 10.211], [2.739, 3.017, 8.548], [5.181, 5.179, 2.977], [10.25, 6.681, 6.237], [6.7, 7.261, 0.354]], "Ti": [[1.584, 1.458, 1.156], [6.768, 8.187, 3.452], [7.943, 8.912, 6.695], [1.935, 7.894, 5.461], [9.585, 11.055, 0.334], [10.137, 8.917, 8.96], [4.495, 1.07, 1.536], [4.218, 10.089, 3.886], [6.763, 9.973, 9.452], [2.156, 0.078, 6.986], [7.036, 1.611, 10.744], [10.862, 6.018, 9.182]], "Zr": [[7.149, 5.665, 5.661], [2.551, 8.224, 8.46], [5.569, 2.433, 4.699], [10.014, 0.475, 6.776], [10.442, 2.56, 9.945], [3.211, 4.818, 5.91], [0.736, 3.29, 3.396], [7.881, 5.307, 9.073], [6.009, 2.764, 7.97], [3.744, 8.214, 1.407], [5.258, 4.314, 10.881]]}}, "structure_relaxed_by_dft": {"cubic_cell_side_angstrom": 11.072, "positions_angstrom": {"O": [[7.853, 10.881, 10.713], [4.749, 0.989, 3.577], [2.53, 6.844, 6.872], [5.325, 2.26, 0.259], [0.68, 7.733, 9.088], [6.972, 8.385, 10.297], [9.714, 4.393, 9.418], [0.884, 3.232, 1.015], [2.998, 0.55, 0.071], [7.178, 5.784, 10.923], [2.779, 9.251, 4.374], [5.664, 9.896, 5.089], [7.311, 4.24, 7.346], [1.62, 3.159, 9.814], [5.006, 8.438, 3.126], [2.644, 6.36, 4.498], [5.097, 7.092, 0.441], [6.255, 6.115, 3.795], [8.649, 10.321, 5.926], [3.222, 2.212, 1.875], [2.954, 10.343, 8.711], [7.413, 7.8, 5.237], [3.293, 4.576, 0.182], [4.678, 3.22, 6.379], [11.001, 10.239, 8.162], [5.485, 5.317, 8.999], [9.125, 5.781, 5.563], [9.814, 3.294, 3.582], [2.233, 1.689, 7.859], [10.087, 9.477, 10.72], [7.671, 1.488, 3.8], [4.274, 2.925, 9.111], [0.775, 0.488, 5.944], [1.34, 5.046, 2.578], [3.915, 6.044, 2.403], [2.02, 7.593, 2.144], [7.358, 9.897, 3.228], [6.959, 3.424, 9.851], [0.951, 1.31, 2.771], [2.559, 4.372, 7.74], [7.042, 6.86, 7.691], [9.223, 0.135, 2.083], [8.898, 1.991, 0.021], [0.852, 5.51, 10.659], [9.937, 1.628, 8.448], [8.404, 9.587, 8.485], [2.98, 8.902, 10.682], [7.35, 7.618, 1.806], [10.99, 5.778, 7.374], [5.836, 4.397, 1.764], [5.128, 10.419, 10.34], [9.32, 6.894, 9.394], [4.498, 7.716, 8.467], [6.136, 9.864, 7.558], [0.19, 0.882, 11.047], [6.185, 1.219, 6.354], [7.316, 3.682, 4.734], [9.577, 7.986, 7.003], [5.077, 5.947, 6.421], [0.232, 7.379, 5.194], [1.835, 3.67, 4.958], [6.608, 0.795, 1.58], [6.623, 1.078, 9.013], [3.867, 0.085, 6.238], [4.562, 4.156, 4.088], [1.925, 9.215, 6.814], [9.26, 2.079, 5.824], [3.951, 10.278, 1.968]], "Si": [[2.351, 6.212, 2.906], [1.744, 4.271, 0.03], [8.636, 2.682, 4.492], [5.466, 10.802, 6.411], [5.41, 6.532, 7.919], [7.711, 0.279, 2.669], [3.522, 10.394, 10.225], [2.741, 3.019, 8.575], [5.191, 5.189, 2.983], [10.262, 6.699, 6.245], [6.714, 7.265, 0.36]], "Ti": [[1.594, 1.441, 1.155], [6.786, 8.192, 3.46], [7.949, 8.93, 6.705], [1.947, 7.906, 5.472], [9.603, 0.003, 0.329], [10.152, 8.914, 8.979], [4.517, 1.061, 1.522], [4.242, 10.105, 3.881], [6.783, 9.99, 9.469], [2.164, 0.075, 7.01], [7.041, 1.619, 10.745], [10.872, 6.019, 9.19]], "Zr": [[7.152, 5.674, 5.665], [2.554, 8.234, 8.473], [5.571, 2.444, 4.704], [10.039, 0.494, 6.787], [10.457, 2.584, 9.967], [3.21, 4.828, 5.927], [0.739, 3.286, 3.392], [7.884, 5.316, 9.08], [6.0, 2.772, 7.972], [3.755, 8.217, 1.415], [5.269, 4.335, 10.9]]}}, "run_times": ["melt and quench on the learned potential PET-MAD-S 1.6 (with VASP's single points, to correct its pressure), 6 runs (96 to 102 atoms): 3,944 to 8,823 s each on 4 vCPUs (AMD EPYC, Intel Xeon).", "r²SCAN+rVV10 relaxation in VASP, 6 runs (96 to 102 atoms): 359 to 9,798 s each on 16 vCPUs (AMD EPYC, Intel Xeon).", "r²SCAN response to a field in VASP, 4 runs (96 to 102 atoms): 942 to 2,407 s each on 16 vCPUs (AMD EPYC, Intel Xeon).", "r²SCAN+rVV10 force constants in VASP, 4 runs (96 to 102 atoms): 300 to 1,232 s each on 16 vCPUs (AMD EPYC, Intel Xeon).", "r²SCAN+rVV10 elastic constants in VASP, 5 runs (96 to 102 atoms): 818 to 1,726 s each on 16 vCPUs (AMD EPYC, Intel Xeon).", "HSE06 levels in VASP, 4 runs (96 to 102 atoms): 186 to 260 s each on 16 vCPUs (AMD EPYC, Intel Xeon).", "r²SCAN optical spectrum in VASP, 4 runs (96 to 102 atoms): 861 to 1,072 s each on 16 vCPUs (AMD EPYC).", "r²SCAN response to a field in VASP (again, by damped steps, as the Born charges had missed their sum rule) (102 atoms): 4,706 s on 16 vCPUs (Intel Xeon).", "r²SCAN+rVV10 elastic constants in VASP, with no result: 1,553 s on 16 vCPUs (AMD EPYC)."]}